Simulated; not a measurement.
{"material": "amorphous SrO on Ge", "family": "amorphous insulators on silicon, germanium and other cubic channels", "design": {"channel": "Ge", "host": "Sr", "guest": null, "share": 0.2, "nitrogen": 0}, "what": "one periodic stack of amorphous SrO and Ge(001), with two interfaces", "formula": "Sr61Ge88O77", "method": "A stack is periodic, with two abrupt interfaces on Ge(001), and has no native oxide, interlayer, hydrogen or fixed charge. The insulator has just enough extra anions to take the electrons of the faces' cut bonds. The insulator was melted and quenched between the faces by the learned potential PET-MAD, with every mass set to 25 u, under restraints that keep the channel whole, its back bonds free of anions, the anions apart and the film unpolarised. Then r²SCAN relaxed it for up to about eight steps at one k-point, with the channel's inner planes held, and lined up the two sides by the potentials at their atoms. The insulator's edges are medians over 6 cells of the glass alone, which PET-MAD quenched and r²SCAN relaxed. They are from PBE0 with 1/ε∞ of exact exchange, in one snapshot of PET-MAD's zero-point and 300 K vibrations. The channel's edges are HSE06's at r²SCAN's lattice, with the valence edge raised as spin–orbit coupling raises r²SCAN's. The code is our DFT code, but for the channel's lattice and spin–orbit shift and the glass's ε∞, which are VASP's.", "check_against_measurements": {"summary": "This method failed its check, against internal photoemission from one group on 12 channels and photoemission from seven groups on silicon. Between channels, a change in the insulator's conduction edge over the channel's valence edge was 0.68 eV off (root mean square), where 0.5 was allowed and predicting no change gives 0.70. A change of insulator was 0.69 eV off for electrons, against 0.64, and 0.87 for holes, against 0.92. Without silica, both were about twice as far off as predicting no change. Against internal photoemission, the conduction edges of insulators other than silica lay 0.5 eV too low on silicon, on average, and 0.5 eV too high on germanium. Barriers for holes were 0.7 eV too high on average, and Al₂O₃'s and HfO₂'s on silicon 0.9 to 2.3 eV too high. Nine of the alloy channels weren't compared, SiGe among them. The channel's gap, which the barrier for electrons subtracts, is unchecked, as are the density, the permittivity and the bonds.", "properties": {}}, "caveats": ["The potential feels no long-range field, and it sets where the ions near the interface end up, and so the interface's dipole. Melting eight pairs again in r²SCAN moved their mean barriers by up to 0.7 eV, and the standard errors leave that out.", "A stack has a gap if r²SCAN gives it over 0.3 eV at its one k-point. The others are averaged in, and the mean is unsound if they are the majority.", "By our own rule, a cell is partly crystallised if its cations' strongest Bragg peak is over half a perfect crystal's. Glassy ones have 0.15 to 0.4 of it, and some lie between.", "The hybrid's gaps of these glasses can miss those of real films by about 2 eV either way. Silica's is 9.9 eV against a measured 8.9 (Afanas'ev and Stesmans, 2000)."], "this_stack": {"electron_barrier_ev": 1.262, "hole_barrier_ev": 2.245, "r2scan_gap_at_one_k_point_ev": 0.882}, "mean_of_all_stacks": {"electron_barrier_ev": 1.593, "hole_barrier_ev": 1.914, "percent_with_a_gap": 100.0}, "partly_crystallised": false, "strongest_bragg_peak_of_the_cations": 0.211, "mean_atom_of_the_channel_faces": {"bonds_to_insulator_anions": 2.0, "bonds_to_insulator_cations": 0.0, "bonds_along_the_face": 0.0, "share_with_under_four_bonds": 0.0}, "largest_force_left_ev_angstrom": 0.107, "quench_ps": 13.8, "structure_from_learned_potential": {"lattice_angstrom": [[11.361, 0.0, 0.0], [0.0, 11.361, 0.0], [0.0, 0.0, 38.147]], "sites_fractional": [["Ge", 0.9954, 0.9692, 0.3699], ["Ge", 0.2528, 0.2653, 0.3745], ["Ge", 0.9761, 0.5, 0.3739], ["Ge", 0.2836, 0.7633, 0.3792], ["Ge", 0.468, 0.0015, 0.3748], ["Ge", 0.7818, 0.2628, 0.3724], ["Ge", 0.4906, 0.4598, 0.3749], ["Ge", 0.753, 0.7887, 0.3768], ["Ge", 0.119, 0.3825, 0.3371], ["Ge", 0.36, 0.1278, 0.3352], ["Ge", 0.1346, 0.8546, 0.336], ["Ge", 0.3916, 0.6241, 0.3403], ["Ge", 0.6273, 0.3595, 0.3353], ["Ge", 0.8883, 0.1223, 0.3355], ["Ge", 0.6173, 0.8925, 0.3377], ["Ge", 0.8609, 0.6367, 0.3375], ["Ge", 0.0039, 0.2531, 0.2982], ["Ge", 0.2437, 0.9951, 0.2985], ["Ge", 0.9974, 0.7446, 0.2985], ["Ge", 0.2534, 0.5062, 0.3009], ["Ge", 0.4963, 0.2443, 0.298], ["Ge", 0.7509, 0.0046, 0.2992], ["Ge", 0.5042, 0.7529, 0.3001], ["Ge", 0.7459, 0.4997, 0.2995], ["Ge", 0.125, 0.125, 0.2606], ["Ge", 0.375, 0.375, 0.2606], ["Ge", 0.125, 0.625, 0.2606], ["Ge", 0.375, 0.875, 0.2606], ["Ge", 0.625, 0.125, 0.2606], ["Ge", 0.875, 0.375, 0.2606], ["Ge", 0.625, 0.625, 0.2606], ["Ge", 0.875, 0.875, 0.2606], ["Ge", 0.0, 0.0, 0.2234], ["Ge", 0.25, 0.25, 0.2234], ["Ge", 0.0, 0.5, 0.2234], ["Ge", 0.25, 0.75, 0.2234], ["Ge", 0.5, 0.0, 0.2234], ["Ge", 0.75, 0.25, 0.2234], ["Ge", 0.5, 0.5, 0.2234], ["Ge", 0.75, 0.75, 0.2234], ["Ge", 0.125, 0.375, 0.1861], ["Ge", 0.375, 0.125, 0.1861], ["Ge", 0.125, 0.875, 0.1861], ["Ge", 0.375, 0.625, 0.1861], ["Ge", 0.625, 0.375, 0.1861], ["Ge", 0.875, 0.125, 0.1861], ["Ge", 0.625, 0.875, 0.1861], ["Ge", 0.875, 0.625, 0.1861], ["Ge", 0.0, 0.25, 0.1489], ["Ge", 0.25, 0.0, 0.1489], ["Ge", 0.0, 0.75, 0.1489], ["Ge", 0.25, 0.5, 0.1489], ["Ge", 0.5, 0.25, 0.1489], ["Ge", 0.75, 0.0, 0.1489], ["Ge", 0.5, 0.75, 0.1489], ["Ge", 0.75, 0.5, 0.1489], ["Ge", 0.125, 0.125, 0.1117], ["Ge", 0.375, 0.375, 0.1117], ["Ge", 0.125, 0.625, 0.1117], ["Ge", 0.375, 0.875, 0.1117], ["Ge", 0.625, 0.125, 0.1117], ["Ge", 0.875, 0.375, 0.1117], ["Ge", 0.625, 0.625, 0.1117], ["Ge", 0.875, 0.875, 0.1117], ["Ge", 0.0009, 0.9992, 0.0744], ["Ge", 0.2589, 0.2459, 0.0733], ["Ge", 0.0009, 0.4983, 0.0738], ["Ge", 0.252, 0.7495, 0.0747], ["Ge", 0.5067, 0.997, 0.0727], ["Ge", 0.7579, 0.2481, 0.0739], ["Ge", 0.5023, 0.4962, 0.0744], ["Ge", 0.7507, 0.7551, 0.0727], ["Ge", 0.1372, 0.3783, 0.0377], ["Ge", 0.3929, 0.1267, 0.0346], ["Ge", 0.1285, 0.8764, 0.0384], ["Ge", 0.3778, 0.6235, 0.0383], ["Ge", 0.6377, 0.3788, 0.0382], ["Ge", 0.8885, 0.1292, 0.0353], ["Ge", 0.6354, 0.884, 0.0318], ["Ge", 0.8801, 0.6297, 0.0372], ["Ge", 0.0449, 0.2348, 0.9995], ["Ge", 0.2511, 0.0051, 0.0015], ["Ge", 0.0201, 0.7364, 0.0003], ["Ge", 0.2398, 0.5184, 0.9994], ["Ge", 0.5369, 0.245, 0.9987], ["Ge", 0.7551, 0.0316, 0.9932], ["Ge", 0.5144, 0.7327, 0.0016], ["Ge", 0.7401, 0.5239, 0.0008], ["Sr", 0.0773, 0.7059, 0.8297], ["Sr", 0.6093, 0.5828, 0.6633], ["O", 0.6259, 0.7983, 0.6719], ["Sr", 0.407, 0.6066, 0.5902], ["O", 0.7872, 0.0199, 0.6633], ["O", 0.755, 0.203, 0.4134], ["Sr", 0.59, 0.244, 0.4486], ["Sr", 0.5551, 0.3204, 0.5982], ["O", 0.6448, 0.8183, 0.8996], ["O", 0.4567, 0.7528, 0.9597], ["O", 0.5663, 0.313, 0.5286], ["O", 0.3547, 0.3777, 0.5943], ["O", 0.9693, 0.8776, 0.5901], ["Sr", 0.9464, 0.0641, 0.6226], ["Sr", 0.7455, 0.2697, 0.6756], ["Sr", 0.3985, 0.2027, 0.8481], ["Sr", 0.662, 0.513, 0.5284], ["Sr", 0.7982, 0.7459, 0.7771], ["O", 0.4952, 0.3132, 0.9606], ["O", 0.1184, 0.0719, 0.739], ["O", 0.2674, 0.4825, 0.9556], ["Sr", 0.811, 0.5298, 0.8439], ["Sr", 0.743, 0.5381, 0.4246], ["O", 0.4293, 0.0031, 0.821], ["O", 0.6271, 0.6278, 0.9891], ["O", 0.1963, 0.2276, 0.6629], ["O", 0.6068, 0.8307, 0.7789], ["O", 0.431, 1.0, 0.7257], ["O", 0.52, 0.2838, 0.6638], ["Sr", 0.2388, 0.034, 0.6878], ["O", 0.8717, 0.2694, 0.6228], ["O", 0.1576, 0.1286, 0.9855], ["Sr", 0.2512, 0.9505, 0.8608], ["O", 0.6495, 0.1461, 0.9814], ["Sr", 0.611, 0.6319, 0.9231], ["O", 0.7545, 0.5126, 0.7809], ["Sr", 0.1369, 0.2831, 0.7281], ["O", 0.4476, 0.5811, 0.5288], ["O", 0.1413, 0.6359, 0.8857], ["O", 0.0551, 0.7271, 0.4995], ["Sr", 0.1469, 0.6602, 0.6765], ["O", 0.7753, 0.4733, 0.478], ["Sr", 0.9721, 0.5169, 0.4968], ["O", 0.0027, 0.5575, 0.4167], ["Sr", 0.98, 0.0337, 0.8109], ["O", 0.3775, 0.6131, 0.6559], ["O", 0.2105, 0.244, 0.4178], ["Sr", 0.7891, 0.2991, 0.7684], ["Sr", 0.4145, 0.8006, 0.6847], ["O", 0.2045, 0.0388, 0.5731], ["Sr", 0.6609, 0.9379, 0.7219], ["O", 0.6176, 0.5208, 0.603], ["O", 0.5025, 0.0736, 0.4139], ["O", 0.2553, 0.7572, 0.5658], ["Sr", 0.5839, 0.9885, 0.636], ["O", 0.7835, 0.0293, 0.8429], ["Sr", 0.3292, 0.5718, 0.8654], ["Sr", 0.077, 0.1983, 0.8833], ["Sr", 0.3161, 0.1607, 0.6096], ["Sr", 0.8809, 0.7966, 0.6589], ["O", 0.3771, 0.884, 0.3947], ["O", 0.527, 0.0842, 0.5821], ["Sr", 0.3089, 0.2717, 0.9371], ["O", 0.9287, 0.2483, 0.8126], ["O", 0.2032, 0.4819, 0.4909], ["Sr", 0.066, 0.926, 0.5317], ["Sr", 0.2766, 0.0807, 0.7799], ["O", 0.323, 0.31, 0.7598], ["Sr", 0.3763, 0.9432, 0.5509], ["Sr", 0.4773, 0.9331, 0.9225], ["Sr", 0.1793, 0.877, 0.613], ["O", 0.0422, 0.9906, 0.8851], ["O", 0.8767, 0.8805, 0.3914], ["O", 0.0179, 0.026, 0.4815], ["Sr", 0.0379, 0.9852, 0.9464], ["O", 0.7818, 0.4831, 0.9586], ["Sr", 0.0256, 0.6744, 0.5706], ["Sr", 0.037, 0.7756, 0.4391], ["Sr", 0.277, 0.6898, 0.5034], ["Sr", 0.3857, 0.8205, 0.7777], ["Sr", 0.5227, 0.9115, 0.4551], ["Sr", 0.5522, 0.4744, 0.8028], ["Sr", 0.2582, 0.5458, 0.7565], ["O", 0.6583, 0.0584, 0.4797], ["O", 0.3643, 0.9512, 0.6405], ["O", 0.0176, 0.5935, 0.6294], ["O", 0.5997, 0.5581, 0.8606], ["Sr", 0.6306, 0.0398, 0.7994], ["O", 0.3869, 0.6182, 0.8052], ["Sr", 0.7732, 0.2282, 0.8535], ["O", 0.0811, 0.5369, 0.7897], ["O", 0.2214, 0.3655, 0.8819], ["Sr", 0.0792, 0.8519, 0.7424], ["O", 0.8616, 0.3944, 0.3851], ["O", 0.8773, 0.543, 0.5514], ["Sr", 0.2106, 0.4751, 0.4308], ["O", 0.6823, 0.1519, 0.7352], ["Sr", 0.2446, 0.7309, 0.9362], ["Sr", 0.3602, 0.3948, 0.5272], ["O", 0.9911, 0.7888, 0.9586], ["O", 0.8705, 0.9402, 0.7604], ["O", 0.8294, 0.0349, 0.9528], ["Sr", 0.3341, 0.4042, 0.6599], ["O", 0.1492, 0.4736, 0.7007], ["O", 0.0151, 0.2791, 0.956], ["O", 0.063, 0.9909, 0.4102], ["O", 0.3438, 0.9188, 0.4898], ["Sr", 0.9188, 0.0723, 0.7145], ["O", 0.2648, 0.7458, 0.7279], ["Sr", 0.837, 0.8822, 0.8834], ["Sr", 0.5529, 0.7704, 0.8451], ["O", 0.9502, 0.7148, 0.7133], ["O", 0.9262, 0.2925, 0.7158], ["Sr", 0.2011, 0.0576, 0.4518], ["O", 0.7882, 0.4827, 0.6752], ["O", 0.187, 0.1566, 0.8307], ["O", 0.1673, 0.8828, 0.8025], ["O", 0.3754, 0.7797, 0.8852], ["O", 0.127, 0.6255, 0.9873], ["O", 0.2308, 0.7031, 0.4186], ["Sr", 0.8075, 0.2847, 0.9428], ["Sr", 0.9154, 0.5188, 0.7273], ["Sr", 0.8512, 0.0452, 0.4467], ["O", 0.6944, 0.7528, 0.4177], ["Sr", 0.6625, 0.1368, 0.536], ["Sr", 0.027, 0.3762, 0.6547], ["O", 0.5523, 0.4476, 0.4167], ["O", 0.8683, 0.7271, 0.8372], ["O", 0.9036, 0.3562, 0.8888], ["Sr", 0.0642, 0.4811, 0.92], ["O", 0.0638, 0.9254, 0.6683], ["O", 0.357, 0.1043, 0.9001], ["Sr", 0.4838, 0.2073, 0.7241], ["Sr", 0.8298, 0.4819, 0.6087], ["Sr", 0.1079, 0.3577, 0.8205], ["O", 0.262, 0.9319, 0.9613], ["O", 0.6071, 0.2663, 0.8163], ["O", 0.3508, 0.3898, 0.383]]}, "structure_after_r2scan": {"lattice_angstrom": [[11.361, 0.0, 0.0], [0.0, 11.361, 0.0], [0.0, 0.0, 38.147]], "sites_fractional": [["Ge", 0.9944, 0.9712, 0.3692], ["Ge", 0.2517, 0.2658, 0.3731], ["Ge", 0.9689, 0.4947, 0.3709], ["Ge", 0.2785, 0.7604, 0.3773], ["Ge", 0.4668, 0.9959, 0.3728], ["Ge", 0.7726, 0.2585, 0.3717], ["Ge", 0.485, 0.4612, 0.3735], ["Ge", 0.7539, 0.7839, 0.3737], ["Ge", 0.1184, 0.3811, 0.336], ["Ge", 0.3587, 0.1256, 0.3346], ["Ge", 0.1329, 0.8575, 0.3352], ["Ge", 0.3888, 0.6237, 0.3391], ["Ge", 0.622, 0.3581, 0.3349], ["Ge", 0.8857, 0.1235, 0.3354], ["Ge", 0.6163, 0.8896, 0.3364], ["Ge", 0.8596, 0.6347, 0.3351], ["Ge", 0.0024, 0.2521, 0.2975], ["Ge", 0.243, 0.995, 0.2975], ["Ge", 0.9976, 0.7454, 0.2976], ["Ge", 0.2528, 0.5053, 0.2999], ["Ge", 0.494, 0.2426, 0.2973], ["Ge", 0.7511, 0.0038, 0.2986], ["Ge", 0.5029, 0.7516, 0.299], ["Ge", 0.7433, 0.4963, 0.2986], ["Ge", 0.125, 0.125, 0.2606], ["Ge", 0.375, 0.375, 0.2606], ["Ge", 0.125, 0.625, 0.2606], ["Ge", 0.375, 0.875, 0.2606], ["Ge", 0.625, 0.125, 0.2606], ["Ge", 0.875, 0.375, 0.2606], ["Ge", 0.625, 0.625, 0.2606], ["Ge", 0.875, 0.875, 0.2606], ["Ge", 0.0, 0.0, 0.2234], ["Ge", 0.25, 0.25, 0.2234], ["Ge", 0.0, 0.5, 0.2234], ["Ge", 0.25, 0.75, 0.2234], ["Ge", 0.5, 0.0, 0.2234], ["Ge", 0.75, 0.25, 0.2234], ["Ge", 0.5, 0.5, 0.2234], ["Ge", 0.75, 0.75, 0.2234], ["Ge", 0.125, 0.375, 0.1861], ["Ge", 0.375, 0.125, 0.1861], ["Ge", 0.125, 0.875, 0.1861], ["Ge", 0.375, 0.625, 0.1861], ["Ge", 0.625, 0.375, 0.1861], ["Ge", 0.875, 0.125, 0.1861], ["Ge", 0.625, 0.875, 0.1861], ["Ge", 0.875, 0.625, 0.1861], ["Ge", 0.0, 0.25, 0.1489], ["Ge", 0.25, 0.0, 0.1489], ["Ge", 0.0, 0.75, 0.1489], ["Ge", 0.25, 0.5, 0.1489], ["Ge", 0.5, 0.25, 0.1489], ["Ge", 0.75, 0.0, 0.1489], ["Ge", 0.5, 0.75, 0.1489], ["Ge", 0.75, 0.5, 0.1489], ["Ge", 0.125, 0.125, 0.1117], ["Ge", 0.375, 0.375, 0.1117], ["Ge", 0.125, 0.625, 0.1117], ["Ge", 0.375, 0.875, 0.1117], ["Ge", 0.625, 0.125, 0.1117], ["Ge", 0.875, 0.375, 0.1117], ["Ge", 0.625, 0.625, 0.1117], ["Ge", 0.875, 0.875, 0.1117], ["Ge", 0.9988, 0.9999, 0.0748], ["Ge", 0.2553, 0.2466, 0.0736], ["Ge", 0.9996, 0.4989, 0.074], ["Ge", 0.2515, 0.7481, 0.0747], ["Ge", 0.5038, 0.998, 0.0731], ["Ge", 0.7536, 0.2509, 0.0739], ["Ge", 0.5005, 0.4969, 0.0746], ["Ge", 0.7485, 0.7549, 0.0729], ["Ge", 0.1304, 0.3747, 0.0374], ["Ge", 0.3836, 0.1234, 0.035], ["Ge", 0.124, 0.8739, 0.0391], ["Ge", 0.3721, 0.6175, 0.0376], ["Ge", 0.6289, 0.3772, 0.037], ["Ge", 0.881, 0.127, 0.0359], ["Ge", 0.6267, 0.8795, 0.0321], ["Ge", 0.875, 0.6274, 0.0373], ["Ge", 0.0342, 0.2317, 0.9993], ["Ge", 0.2405, 0.0031, 0.0013], ["Ge", 0.0166, 0.7346, 0.0012], ["Ge", 0.2323, 0.5115, 0.998], ["Ge", 0.5221, 0.2416, 0.9985], ["Ge", 0.7422, 0.0289, 0.9953], ["Ge", 0.5065, 0.7279, 0.0011], ["Ge", 0.7341, 0.5239, 0.0004], ["Sr", 0.0508, 0.6844, 0.8275], ["Sr", 0.5645, 0.579, 0.6596], ["O", 0.5756, 0.7908, 0.6703], ["Sr", 0.3628, 0.5963, 0.5874], ["O", 0.7332, 0.0166, 0.6625], ["O", 0.7457, 0.2065, 0.4133], ["Sr", 0.6029, 0.277, 0.4561], ["Sr", 0.5152, 0.3108, 0.5955], ["O", 0.6191, 0.8132, 0.8987], ["O", 0.4411, 0.7448, 0.9601], ["O", 0.5375, 0.3075, 0.5247], ["O", 0.3145, 0.3704, 0.5911], ["O", 0.9231, 0.8869, 0.5824], ["Sr", 0.8871, 0.054, 0.62], ["Sr", 0.6938, 0.2579, 0.6742], ["Sr", 0.3684, 0.1872, 0.844], ["Sr", 0.6263, 0.508, 0.526], ["Sr", 0.7608, 0.7353, 0.7767], ["O", 0.4762, 0.2984, 0.9591], ["O", 0.0712, 0.0586, 0.7375], ["O", 0.2492, 0.4744, 0.9538], ["Sr", 0.7841, 0.5145, 0.8428], ["Sr", 0.741, 0.5317, 0.4221], ["O", 0.394, 0.9873, 0.8172], ["O", 0.6236, 0.629, 0.9879], ["O", 0.1418, 0.2169, 0.6597], ["O", 0.5664, 0.814, 0.7775], ["O", 0.3862, 0.9876, 0.7215], ["O", 0.4676, 0.2534, 0.6602], ["Sr", 0.1862, 0.024, 0.6844], ["O", 0.8133, 0.2618, 0.6196], ["O", 0.1471, 0.1265, 0.9856], ["Sr", 0.2179, 0.9425, 0.8592], ["O", 0.6382, 0.1433, 0.9832], ["Sr", 0.5889, 0.6277, 0.9224], ["O", 0.7199, 0.4968, 0.7801], ["Sr", 0.0903, 0.2693, 0.725], ["O", 0.4103, 0.5732, 0.5263], ["O", 0.1153, 0.626, 0.8855], ["O", 0.018, 0.7218, 0.4952], ["Sr", 0.095, 0.6491, 0.6739], ["O", 0.7396, 0.4414, 0.4749], ["Sr", 0.9422, 0.4989, 0.4947], ["O", 0.9917, 0.5496, 0.4142], ["Sr", 0.9445, 0.0204, 0.8087], ["O", 0.3377, 0.5983, 0.6535], ["O", 0.2027, 0.2444, 0.4158], ["Sr", 0.7524, 0.2815, 0.7693], ["Sr", 0.3643, 0.7923, 0.6809], ["O", 0.1677, 0.0306, 0.569], ["Sr", 0.6116, 0.9241, 0.7196], ["O", 0.5763, 0.5141, 0.5992], ["O", 0.5057, 0.0693, 0.4106], ["O", 0.2115, 0.7487, 0.5634], ["Sr", 0.5266, 0.9996, 0.6374], ["O", 0.7493, 0.0151, 0.8408], ["Sr", 0.3024, 0.5588, 0.8662], ["Sr", 0.0332, 0.1955, 0.8774], ["Sr", 0.2679, 0.1548, 0.6065], ["Sr", 0.8338, 0.7826, 0.6582], ["O", 0.3776, 0.876, 0.3922], ["O", 0.4841, 0.0816, 0.5805], ["Sr", 0.287, 0.2586, 0.9339], ["O", 0.9001, 0.2361, 0.8145], ["O", 0.17, 0.4751, 0.4886], ["Sr", 0.0318, 0.9332, 0.5275], ["Sr", 0.2364, 0.0596, 0.7768], ["O", 0.2669, 0.2907, 0.7602], ["Sr", 0.3399, 0.934, 0.5506], ["Sr", 0.4501, 0.9267, 0.9227], ["Sr", 0.1269, 0.8715, 0.609], ["O", 0.0112, 0.9874, 0.8851], ["O", 0.8736, 0.8806, 0.3867], ["O", 0.9865, 0.0522, 0.4814], ["Sr", 0.02, 0.9866, 0.9463], ["O", 0.7805, 0.4814, 0.9589], ["Sr", 0.9703, 0.683, 0.5651], ["Sr", 0.0183, 0.7642, 0.4339], ["Sr", 0.2388, 0.684, 0.502], ["Sr", 0.3468, 0.8017, 0.7765], ["Sr", 0.4927, 0.928, 0.4561], ["Sr", 0.5205, 0.4679, 0.8035], ["Sr", 0.216, 0.5333, 0.7523], ["O", 0.6402, 0.059, 0.4804], ["O", 0.3102, 0.9445, 0.6372], ["O", 0.9528, 0.6188, 0.6268], ["O", 0.57, 0.5559, 0.8595], ["Sr", 0.5985, 0.0243, 0.7967], ["O", 0.3402, 0.5977, 0.8038], ["Sr", 0.7358, 0.2126, 0.8548], ["O", 0.0401, 0.5182, 0.785], ["O", 0.1907, 0.3542, 0.8785], ["Sr", 0.0356, 0.8387, 0.7412], ["O", 0.8533, 0.3921, 0.3816], ["O", 0.8369, 0.5359, 0.5476], ["Sr", 0.1956, 0.4724, 0.4286], ["O", 0.6352, 0.1415, 0.7349], ["Sr", 0.2191, 0.7266, 0.9356], ["Sr", 0.3261, 0.3859, 0.5242], ["O", 0.9944, 0.7857, 0.9589], ["O", 0.8248, 0.9307, 0.7596], ["O", 0.8111, 0.0215, 0.9545], ["Sr", 0.2856, 0.3917, 0.6563], ["O", 0.1044, 0.4592, 0.6958], ["O", 0.9984, 0.2707, 0.9558], ["O", 0.0547, 0.9825, 0.4108], ["O", 0.3096, 0.9281, 0.4888], ["Sr", 0.8711, 0.0575, 0.7122], ["O", 0.2191, 0.7336, 0.7251], ["Sr", 0.8129, 0.8709, 0.8817], ["Sr", 0.5205, 0.7695, 0.8456], ["O", 0.9043, 0.7023, 0.7128], ["O", 0.8802, 0.2785, 0.7127], ["Sr", 0.1714, 0.0712, 0.4541], ["O", 0.7399, 0.47, 0.673], ["O", 0.1562, 0.1367, 0.8285], ["O", 0.1309, 0.8659, 0.8005], ["O", 0.3475, 0.7743, 0.8847], ["O", 0.1231, 0.6234, 0.9893], ["O", 0.2186, 0.6984, 0.4154], ["Sr", 0.7864, 0.2792, 0.9451], ["Sr", 0.8674, 0.5058, 0.7269], ["Sr", 0.8241, 0.0393, 0.4453], ["O", 0.7124, 0.7423, 0.4158], ["Sr", 0.6327, 0.1285, 0.5367], ["Sr", 0.969, 0.3552, 0.6548], ["O", 0.5448, 0.4599, 0.4154], ["O", 0.8428, 0.7131, 0.8358], ["O", 0.8638, 0.345, 0.8898], ["Sr", 0.0385, 0.4683, 0.9188], ["O", 0.0095, 0.9186, 0.6654], ["O", 0.339, 0.0944, 0.8973], ["Sr", 0.4373, 0.1932, 0.7228], ["Sr", 0.7874, 0.4799, 0.6061], ["Sr", 0.0978, 0.3382, 0.8132], ["O", 0.253, 0.9329, 0.9608], ["O", 0.5755, 0.2564, 0.816], ["O", 0.3458, 0.3919, 0.382]]}, "definitions": "The barrier for holes is the channel's valence edge less the insulator's, and that for electrons is the insulator's conduction edge less the channel's. By our own rule, the glass's valence edge passes over one filled level for every 20 anions, which in oxides usually puts it 0.2 to 0.7 eV under the highest, and with nitrogen can put it further. Its conduction edge passes over up to as many empty levels that are spread over fewer than ten atoms.", "run_times": ["r²SCAN and HSE06 on the channel's crystal in our DFT code (8 atoms): 44 s on 16 vCPUs (Intel Xeon).", "melt, quench and vibrations of the glass with PET-MAD, 6 runs (100 atoms): 852 to 1,405 s each on 4 vCPUs (AMD EPYC, Intel Xeon).", "r²SCAN relaxation of the glass in our DFT code, 6 runs (100 atoms): 129 to 1,080 s each on 16 vCPUs (AMD EPYC, Intel Xeon).", "levels of the glass in our DFT code, once with HSE06 and twice with dielectric-dependent PBE0, 6 runs (100 atoms): 289 to 394 s each on 16 vCPUs (AMD EPYC, Intel Xeon).", "melt and quench of the insulator on the channel with PET-MAD, 10 runs (226 atoms): 949 to 1,374 s each on 16 vCPUs (AMD EPYC).", "r²SCAN relaxation of the stack in our DFT code, 10 runs (226 atoms): 294 to 856 s each on 16 vCPUs (AMD EPYC, Intel Xeon)."]}